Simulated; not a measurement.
{"series": "Permittivity and gap: anatase TiO₂ with 1 In for Ti in 8 formula units, made neutral, in the lowest arrangement found, stress-free", "what_changes": "what makes it neutral", "about": "These values are gathered from the members' own records, and the series may have further members that aren't given here. A pair of members is compared in the methods that have both. The methods disagree on it if two put it in opposite orders, each by more than any stated margin, and it's otherwise too close to tell if one is within that margin. Signs are counted likewise. A percentage is null where the mean size is within the margin. Agreement between methods doesn't show that they're right.", "quantities": [{"quantity": "1000 over the mean static permittivity", "methods_and_checks": ["DFT in VASP at 0 K, in small ordered cells, from structures that the learned potential PET-MAD proposed. Each functional has its own relaxations. A ferroelectric cell's permittivity is that of one frozen domain. So a dopant or strain that makes it more polar can lower it here, and yet raise it at room temperature, by bringing the Curie point nearer. No such permittivity has a check against measurements. Of the checks against measurements that bear on such cells, r²SCAN+rVV10 passed 1 and missed 3, as the members' records say. It missed the check of changes with doping and alloying. A doped cell is one arrangement in one shape of cell, either of which can decide the sign of a change."], "agreement": {"margin": 0.5, "all methods": {"on_each_pair's_order": {"agree": 18, "disagree": 9, "too_close_to_tell": 1}}}}, {"quantity": "the permittivity between fields of ±1 MV/cm along the most polarisable axis", "methods_and_checks": ["DFT in VASP at 0 K, in small ordered cells, from structures that the learned potential PET-MAD proposed. Each functional has its own relaxations. Of the checks against measurements that bear on such cells, r²SCAN+rVV10 passed none and missed 1, as the members' records say. A doped cell is one arrangement in one shape of cell, either of which can decide the sign of a change."], "agreement": {"margin": 2.4, "all methods": {"on_each_pair's_order": {"agree": 25, "disagree": 2, "too_close_to_tell": 1}}}}, {"quantity": "the gap, in eV", "methods_and_checks": ["DFT in VASP at 0 K, in small ordered cells, from structures that the learned potential PET-MAD proposed. Each functional has its own relaxations, but for the hybrids and any G₀W₀, which are on the r²SCAN+rVV10 structures. Of the checks against measurements that bear on such cells, HSE06 passed 1 and missed none, as the members' records say. A doped cell is one arrangement in one shape of cell, either of which can decide the sign of a change."], "agreement": {"margin": 0.02, "all methods": {"on_each_pair's_order": {"agree": 24, "disagree": 1, "too_close_to_tell": 3}}}}]}